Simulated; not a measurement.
{"conductor": "TiN (rock salt)", "space_group": "Fm-3m (225)", "shape": "a free-standing (100) film", "atoms_in_the_bare_cut's_repeat": "Ti3N3", "cover_on_the_upper_face": "H", "nominal_thickness_nm_at_r²SCAN's_lattice": 0.64, "series": ["The (100) films of TiN (rock salt), with H on the upper face", "Covers on the 0.64 nm (100) film of TiN (rock salt)"], "about": "The ballistic conductance counts the channels that are open along the current, with the atoms at rest. It's the most that this perfect periodic structure could pass, with ideal contacts, and isn't a resistivity: a real line conducts far less once it's longer than a mean free path, and roughness can scatter its surface's states most.", "method": "Plane-wave PAW DFT in VASP, in r²SCAN, PBEsol and RPBE, at 450 eV, with the datasets H, N and Ti_pv, about 13 Å of vacuum and no dipole correction. The structure is r²SCAN's, and in PBEsol and RPBE it's scaled evenly to that method's own bulk volume, without being relaxed again. The self-consistent run, which gives the work function, has a Gaussian smearing of 0.06 eV, and k-points that span 60 Å or more. In its fixed potential we took the bands and their slopes at 210 k-points in r²SCAN, on a mesh that is 2 times as fine near the Fermi level. Our own script then continued each level linearly across its cell of that mesh, found the chemical potential at 300 K, and averaged the number of open channels over the electrons' energies. The bulk's values are calculated likewise, along the same direction. The nominal thickness is that of a layer that holds the conductor's atoms at the bulk's mean volume for an atom. The adsorption energy is over the bare film and half of a molecule of H2, at 0 K and with no zero-point energy, so a negative one binds. 1 fΩ m² is 10⁻¹⁵ Ω m², and one quantum is 77.5 µS.", "structure_found_by": "It's a flat cut through the crystal. It keeps r²SCAN's bulk lattice along its plane, in the shortest repeat. PBEsol relaxed all its atoms, both as cut and from a shaken start with no symmetry. The shaken one ended no lower, to within 4 meV, so r²SCAN then relaxed the other. Longer repeats and other packings weren't searched, so it needn't be the lowest form, and a real film might reconstruct or break up. One H atom in each 2 of those repeats was then set on the upper face at 6 places in turn, and the whole film was shaken and relaxed in PBEsol. Those ended up to 0.00 eV apart, and r²SCAN relaxed the lowest, in any symmetry that it nearly had and that cost it no energy. Other coverages, other orders and starts beneath the face weren't tried. The cover has one atom in every 2 repeats of the bare film, or 5.6 per nm². It's perfectly ordered, so it changes the bands but scatters nothing. Its atoms lie 4.2 Å apart, in rows that are 4.2 Å apart and run at 45° to [011] and 0° to [001]. r²SCAN's relaxation has 0.1 eV of smearing, and k-points that span 40 Å or more. With those it also tried a start with parallel moments and one with mixed signs. No moment of 0.1 μB stayed that lowers the cell by 3 meV, so the final runs start with no spin.", "tests": "Our sums gave free electrons' exact conductance within 1% in one, two and three dimensions, but they can miscount at a node or a small gap, usually upwards, unless the mesh there is very fine. Several metals' bulk conductances are within about 1% of those that a second code, our DFT code, gave by another method, and CoSi's and CuAl2's within 3%. A finer mesh moved most tested bulks' by at most about 1%. In seven films, of Cu, Ru, Mo, NiAl, MoP, CoSi and NbAs, a cutoff of 600 eV, 5 Å more vacuum, denser k-points or a finer mesh for the bands moved r²SCAN's conductance by at most 1.1%, its excess energy by 0.4% and its work function by 0.03 eV (0.7%). ", "lab_check": "The conductance hasn't been checked against measurements. The work functions missed our check, on 24 clean faces of ten elements, in films of 1.5 nm or more, against Derry, Kern and Worth's recommended values (as arXiv:1902.07811 quotes them). On average r²SCAN's were 0.28 eV (5.9%) off, PBEsol's 0.20 eV (4.2%) and RPBE's 0.41 eV (8.7%), mostly too low, where our mark was 5%. Their changes between faces were 38 to 43% off, against a mark of 35%, though about 89% had the right sign.", "results": {"r²SCAN": {"ballistic_conductance_along": {"[011]": {"in_quanta_of_2e2_over_h_per_nm_of_width": 7.63, "per_area_of_the_cross_section_per_fOhm_m2": 0.931, "the_bulk's_per_fOhm_m2": 1.26, "over_the_bulk's": 0.741, "over_the_bare_film's": 0.79, "quanta_with_the_chemical_potential_shifted_by_eV": {"-0.2": 7.53, "-0.1": 7.39, "+0.1": 7.92, "+0.2": 9.09}, "conductivity_over_the_bulk's_if_all_states_had_one_lifetime": 0.674}, "[001]": {"in_quanta_of_2e2_over_h_per_nm_of_width": 7.16, "per_area_of_the_cross_section_per_fOhm_m2": 0.873, "the_bulk's_per_fOhm_m2": 1.13, "over_the_bulk's": 0.775, "over_the_bare_film's": 0.815, "quanta_with_the_chemical_potential_shifted_by_eV": {"-0.2": 7.25, "-0.1": 7.07, "+0.1": 7.17, "+0.2": 8.18}, "conductivity_over_the_bulk's_if_all_states_had_one_lifetime": 0.674}}, "density_of_states_at_the_chemical_potential_per_eV_and_atom_of_the_conductor": 0.336, "the_bulk's_density_of_states": 0.409, "mean_of_the_two_faces'_work_functions_eV": 4.02, "adsorption_energy_eV_per_atom": 0.31}, "PBEsol": {"lengths_scaled_by": 0.9933, "ballistic_conductance_along": {"[011]": {"in_quanta_of_2e2_over_h_per_nm_of_width": 7.61, "per_area_of_the_cross_section_per_fOhm_m2": 0.935, "the_bulk's_per_fOhm_m2": 1.27, "over_the_bulk's": 0.737, "over_the_bare_film's": 0.782, "quanta_with_the_chemical_potential_shifted_by_eV": {"-0.2": 7.45, "-0.1": 7.39, "+0.1": 7.92, "+0.2": 8.96}, "conductivity_over_the_bulk's_if_all_states_had_one_lifetime": 0.666}, "[001]": {"in_quanta_of_2e2_over_h_per_nm_of_width": 7.09, "per_area_of_the_cross_section_per_fOhm_m2": 0.871, "the_bulk's_per_fOhm_m2": 1.13, "over_the_bulk's": 0.769, "over_the_bare_film's": 0.804, "quanta_with_the_chemical_potential_shifted_by_eV": {"-0.2": 7.17, "-0.1": 7.05, "+0.1": 7.16, "+0.2": 8.05}, "conductivity_over_the_bulk's_if_all_states_had_one_lifetime": 0.666}}, "density_of_states_at_the_chemical_potential_per_eV_and_atom_of_the_conductor": 0.328, "the_bulk's_density_of_states": 0.404, "mean_of_the_two_faces'_work_functions_eV": 4.18, "adsorption_energy_eV_per_atom": 0.52}, "RPBE": {"lengths_scaled_by": 1.0095, "ballistic_conductance_along": {"[011]": {"in_quanta_of_2e2_over_h_per_nm_of_width": 7.53, "per_area_of_the_cross_section_per_fOhm_m2": 0.909, "the_bulk's_per_fOhm_m2": 1.23, "over_the_bulk's": 0.739, "over_the_bare_film's": 0.781, "quanta_with_the_chemical_potential_shifted_by_eV": {"-0.2": 7.4, "-0.1": 7.29, "+0.1": 7.88, "+0.2": 9.26}, "conductivity_over_the_bulk's_if_all_states_had_one_lifetime": 0.673}, "[001]": {"in_quanta_of_2e2_over_h_per_nm_of_width": 7.02, "per_area_of_the_cross_section_per_fOhm_m2": 0.848, "the_bulk's_per_fOhm_m2": 1.1, "over_the_bulk's": 0.772, "over_the_bare_film's": 0.804, "quanta_with_the_chemical_potential_shifted_by_eV": {"-0.2": 7.15, "-0.1": 6.96, "+0.1": 7.11, "+0.2": 8.34}, "conductivity_over_the_bulk's_if_all_states_had_one_lifetime": 0.673}}, "density_of_states_at_the_chemical_potential_per_eV_and_atom_of_the_conductor": 0.355, "the_bulk's_density_of_states": 0.44, "mean_of_the_two_faces'_work_functions_eV": 3.99, "adsorption_energy_eV_per_atom": 0.57}}, "agreement_on_the_conductance_per_area": {"[011]": {"range_across_methods_as_percent_of_their_mean": 3, "it_is": "below the bulk's in every method"}, "[001]": {"range_across_methods_as_percent_of_their_mean": 3, "it_is": "below the bulk's in every method"}}, "inside_the_film": {"about": "In r²SCAN. The shares of the conductance along [011] weigh each state by its projections on the atoms' spheres, which favour d orbitals.", "layers": 3, "spacings_of_the_top_layers_in_the_bulk_and_here_A": [[2.117, 2.125], [2.117, 2.096]], "the_cover": {"atoms_per_nm2": 5.6, "height_over_the_conductor's_highest_atom_A": 1.72, "bonds_within_1.25_times_its_shortest_A": {"Ti": [1.72]}, "percent_of_the_conductance": 0.0}, "percent_of_the_conductance_by_layer_from_the_top": [["Ti2N2", 21.2], ["Ti2N2", 41.4], ["Ti2N2", 37.4]]}, "structure_in_r²SCAN": {"repeat_A": [[2.9943, 2.9943, 0.0], [-2.9943, 2.9943, 0.0]], "currents'_directions": {"[011]": [1.0, 0.0, 0.0], "[001]": [0.707, 0.707, 0.0]}, "atoms_A": [["N", 1.494, 1.593, 7.338], ["Ti", -0.003, 0.096, 7.488], ["N", -0.003, 0.096, 9.491], ["Ti", 1.494, 1.593, 9.524], ["N", 1.494, 1.593, 11.64], ["Ti", -0.003, 0.096, 11.739], ["N", 1.494, 4.587, 7.338], ["Ti", -0.003, 3.09, 7.521], ["N", -0.003, 3.09, 9.531], ["Ti", 1.494, 4.587, 9.524], ["N", 1.494, 4.587, 11.64], ["Ti", -0.003, 3.09, 11.549], ["H", -0.003, 0.096, 13.462]]}, "notes_on_the_results": {"doubts": ["In r²SCAN the cover is unstable to its molecules at this coverage."]}, "run_times": ["r²SCAN relaxation of a bulk crystal, in VASP, 2 runs (2 atoms): 19 to 41 s each on 16 vCPUs (AMD EPYC).", "r²SCAN bands of a bulk crystal, in VASP (2 atoms): 343 s on 16 vCPUs (Intel Xeon).", "PBEsol relaxation of a bulk crystal, in VASP, 2 runs (2 atoms): 12 to 13 s each on 16 vCPUs (AMD EPYC, Intel Xeon).", "PBEsol bands of a bulk crystal, in VASP (2 atoms): 87 s on 16 vCPUs (Intel Xeon).", "RPBE relaxation of a bulk crystal, in VASP, 2 runs (2 atoms): 11 to 15 s each on 16 vCPUs (AMD EPYC, Intel Xeon).", "RPBE bands of a bulk crystal, in VASP (2 atoms): 105 s on 16 vCPUs (Intel Xeon).", "PBEsol relaxation of a film, in VASP, 9 runs (6 to 13 atoms): 44 to 1,523 s each on 16 vCPUs (AMD EPYC, Intel Xeon).", "r²SCAN relaxation of a film, in VASP, 2 runs (6 to 13 atoms): 111 to 349 s each on 16 vCPUs (AMD EPYC, Intel Xeon).", "r²SCAN single point of a film, in VASP, 5 runs (6 to 13 atoms): 104 to 461 s each on 16 vCPUs (AMD EPYC, Intel Xeon).", "r²SCAN bands of a film, in VASP, 2 runs (6 to 13 atoms): 466 to 2,243 s each on 16 vCPUs (Intel Xeon).", "r²SCAN single point of a bulk crystal, in VASP (2 atoms): 57 s on 16 vCPUs (Intel Xeon).", "PBEsol bands of a film, in VASP, 2 runs (6 to 13 atoms): 346 to 710 s each on 16 vCPUs (AMD EPYC, Intel Xeon).", "PBEsol single point of a bulk crystal, in VASP (2 atoms): 21 s on 16 vCPUs (Intel Xeon).", "RPBE bands of a film, in VASP, 2 runs (6 to 13 atoms): 366 to 597 s each on 16 vCPUs (AMD EPYC).", "RPBE single point of a bulk crystal, in VASP (2 atoms): 18 s on 16 vCPUs (Intel Xeon).", "r²SCAN relaxation of a molecule, in VASP, 2 runs (2 atoms): 26 to 31 s each on 16 vCPUs (AMD EPYC).", "r²SCAN single point of a molecule, in VASP (2 atoms): 12 s on 16 vCPUs (AMD EPYC).", "PBEsol single point of a film, in VASP (6 atoms): 42 s on 16 vCPUs (AMD EPYC).", "PBEsol relaxation of a molecule, in VASP, 2 runs (2 atoms): 6 to 11 s each on 16 vCPUs (AMD EPYC, Intel Xeon).", "PBEsol single point of a molecule, in VASP (2 atoms): 7 s on 16 vCPUs (AMD EPYC).", "RPBE single point of a film, in VASP (6 atoms): 59 s on 16 vCPUs (AMD EPYC).", "RPBE relaxation of a molecule, in VASP, 2 runs (2 atoms): 6 to 25 s each on 16 vCPUs (AMD EPYC).", "RPBE single point of a molecule, in VASP (2 atoms): 8 s on 16 vCPUs (AMD EPYC)."]}